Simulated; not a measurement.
{"formula": "Ho2NiSn6", "space_group": "Cmmm", "property": "surface energy and work function", "of": {"face": "(0 0 1)", "termination": "half a plane of Ho2Sn2, with NiSn4 at 2.19 Å beneath it as cut"}, "method": {"name": "r²SCAN on a slab", "program": "our DFT code", "known_error": "In our r²SCAN tests, work functions were 0.2 eV too low on average and up to 0.7 (37 faces of 16 crystals), and five elements' mean surface energies within 21% of measurement; compounds' are untested."}, "notes": ["The slab has no spin, so any moment that Ni would take up at the face is left out.", "The surface stress is rough: in our test on one face of a metal, it went from 0.8 to 1.9 N/m with the mesh and the thickness.", "The cut leaves half of one plane on each side, and a face that ends in a whole plane can have very different values.", "The cut breaks 16.3 Ho–Sn (3.15 to 3.46 Å), 10.2 Sn–Sn (3.07 to 3.11 Å) and 4.1 Ni–Sn (2.68 Å) bonds per nm², for the two new faces together.", "The slab is bare and stoichiometric. A learned potential (PET-OMat) chose its cut and starting positions, from which r²SCAN relaxed it. A reconstruction may have been missed, and no other thickness was tried.", "The values leave out spin–orbit coupling.", "The remaining notes are on the crystal's structure and ground state.", "Ho is calculated as trivalent, with its 4f electrons held in the core, so their moment and levels are left out. Its PAW file is pslibrary's, regenerated with an added f projector that was set by agreement with VASP.", "The ground state's values with spin–orbit coupling are our DFT code's without it, plus the changes that VASP finds in r²SCAN, since our DFT code can't add it with our PAW files that hold 4f electrons in the core."], "caution": "The crystal's structure or ground state is in some doubt; see the notes after the results.", "structure": {"cell": {"a": 4.317, "b": 22.728, "c": 4.376}, "sites": [["Ho", "4i", 0, 0.1758, 0], ["Ni", "2c", 0.5, 0, 0.5], ["Sn", "4i", 0, 0.4316, 0], ["Sn", "4j", 0, 0.0693, 0.5], ["Sn", "4j", 0, 0.2937, 0.5]], "relaxed_in": "r²SCAN", "starting_structure": "a calculated one from the Open Quantum Materials Database", "slab": {"atoms": 27, "thickness_A": 13.1, "surface_cell": {"a": 4.32, "b": 11.57, "gamma": 100.8}}}, "values": {"surface_energy_J_per_m2": 1.11, "work_function_eV": 3.41, "tensile_surface_stress_averaged_over_directions_N_per_m": 0.7, "outer_atoms_move_out_from_slab_middle_A": {"Ho": -0.3, "Sn": -0.11}}, "ground_state": {"method": "r²SCAN", "program": "our DFT code", "energy_above_hull_meV_per_atom": 0, "magnetic_order_without_4f_moments": "none"}, "notes_on_the_results": {"notes": ["Another cut of this face gives 1.08 J/m², as the mean of its two sides.", "The remaining notes are on the crystal's structure and ground state.", "Learned potentials relaxed some other structures of this formula and put them higher, and DFT didn't calculate them, so one may still be lower."]}, "run_times": {"this_property": ["The learned potential PET-OMat, first guess at the structure, which DFT may not use (9 atoms): 11 s on 4 vCPUs (AMD EPYC).", "The learned potential PET-OMat, screening and relaxations of candidate slabs, 3 runs (at most 112 atoms): from 44 s (1 face) to 3.3 min (14 faces) on 16 vCPUs (AMD EPYC), summing to 4.8 min.", "Our DFT code, r²SCAN relaxation in a fixed cell, 5 runs (cell with vacuum): from 16 s (9 atoms, 81 k-points, 4 steps) to 87 s (27 atoms, 36 k-points, 6 steps) on 16 vCPUs (AMD EPYC), summing to 5.2 min.", "Our DFT code, r²SCAN single point (9 atoms, 169 k-points, cell with vacuum): 54 s on 4 vCPUs (AMD EPYC).", "Our DFT code, r²SCAN single point, 7 runs: from 23 s (9 atoms, 1,014 k-points) to 79 s (27 atoms, 65 k-points, cell with vacuum) on 16 vCPUs (AMD EPYC), summing to 5.1 min.", "Together these used 4.1 vCPU-hours.", "These runs were for 5 cuts of its faces together."]}}